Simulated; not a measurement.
{"formula": "TbWB4", "space_group": "Pbam", "property": "relaxed structure and formation energy", "method": {"name": "r²SCAN", "program": "our DFT code", "known_error": "On compounds of trivalent lanthanides with 4f in the core in our tests, it missed measured volumes by 1.5% and five formation enthalpies by 0.1 eV per atom on average. Its competing phases and elements may have used one too. Put on one zero, their energies agreed within 0.13 meV per atom in nine of ten, but about one magnetic run in fifty ended in another state."}, "notes": ["A learned potential took the relaxation's first steps, and DFT finished it. No distortion of lower symmetry was looked for, except any that an order of spins or orbitals brings, so the crystal may be unstable against one.", "The values with spin–orbit coupling rest on a further run, with no atom moved. All the others leave it out. In our tests on six compounds, our DFT code and VASP differed by 0.01 eV per atom on average in the coupling's effect on the formation energy.", "The hull is built from a list of measured and predicted phases of these elements, in the same method. Most of those were relaxed by a learned potential and then loosely by DFT, which in a few left the potential's cell as it was.", "A label such as B1 counts that element's sites, in the structure's order.", "Our list of phases has no other structure of this formula, so none was compared.", "Tb is calculated as trivalent, with its 4f electrons held in the core, so their moment and levels are left out. Its PAW file is pslibrary's, regenerated with an added f projector that was set by agreement with VASP.", "In an intermetallic compound, boride, carbide or silicide of a transition metal, the gap in r²SCAN can be too wide as well as too narrow.", "Its values with spin–orbit coupling are our DFT code's without it, plus the changes that VASP finds in r²SCAN, since our DFT code can't add it with our PAW files that hold 4f electrons in the core."], "caution": "Some of these results are doubtful; see the notes after them.", "values": {"formation_energy_eV_per_atom": -0.642, "energy_above_hull_meV_per_atom": 0, "band_gap_eV": 0.25, "gap_is_direct": false, "least_direct_gap_eV": 0.4, "density_g_per_cm3": 10.04, "volume_Å3_per_atom": 10.64, "magnetic_order_without_4f_moments": "none", "formation_energy_with_spin_orbit_eV_per_atom": -0.632, "band_gap_with_spin_orbit_eV": 0.27, "least_direct_gap_with_spin_orbit_eV": 0.41, "dimensions_of_bonding": 3, "is_polar": false, "nearest_neighbours_Å": {"B–B": 1.76, "W–B": 2.37, "Tb–B": 2.68}, "neighbours": {"Tb": "14 B at 2.68 to 2.82 Å, 4 W at 3.09 to 3.13 Å and 2 Tb at 3.63 Å", "W": "10 B (6 at 2.37, 2 at 2.38 and 2 at 2.40 Å), 1 W at 2.50 Å and 4 Tb at 3.09 to 3.13 Å", "B1": "3 B (1 at 1.78, 1 at 1.82 and 1 at 1.87 Å), 2 W at 2.40 Å and 4 Tb (2 at 2.74 and 2 at 2.82 Å)", "B2": "3 B (1 at 1.76 and 2 at 1.78 Å), 4 W at 2.37 Å and 2 Tb at 2.68 Å", "B3": "3 B (1 at 1.78, 1 at 1.79 and 1 at 1.86 Å), 2 W at 2.38 Å and 4 Tb (2 at 2.77 and 2 at 2.79 Å)", "B4": "3 B (1 at 1.82, 1 at 1.86 and 1 at 1.87 Å), 2 W at 2.37 Å and 4 Tb (2 at 2.78 and 2 at 2.81 Å)"}, "lowest_mixture_of_other_formulas": [{"formula": "TbB4", "space_group": "P4/mbm", "share_of_atoms": 0.417, "formation_energy_eV_per_atom": -0.674, "structure_is_from": "the Materials Project"}, {"formula": "TbWB3", "space_group": "P2_1/m", "share_of_atoms": 0.417, "formation_energy_eV_per_atom": -0.61, "structure_is_from": "OQMD"}, {"formula": "WB", "space_group": "I4_1/amd", "share_of_atoms": 0.167, "formation_energy_eV_per_atom": -0.379, "structure_is_from": "the Materials Project"}], "energy_above_that_mixture_meV_per_atom": -44}, "structure": {"cell": {"a": 6.034, "b": 11.665, "c": 3.627}, "sites": [["Tb", "4g", 0.127, 0.1495, 0], ["W", "4g", 0.1296, 0.4161, 0], ["B", "4h", 0.0242, 0.6928, 0.5], ["B", "4h", 0.1135, 0.5471, 0.5], ["B", "4h", 0.1344, 0.968, 0.5], ["B", "4h", 0.2144, 0.814, 0.5]], "relaxed_in": "r²SCAN", "before_relaxation": {"source": "a calculated one from the Materials Project", "space_group": "Pbam", "cell": {"a": 6.038, "b": 11.669, "c": 3.629}, "sites": [["Tb", "4g", 0.1272, 0.1495, 0], ["W", "4g", 0.1299, 0.4161, 0], ["B", "4h", 0.024, 0.6928, 0.5], ["B", "4h", 0.1135, 0.5471, 0.5], ["B", "4h", 0.1343, 0.968, 0.5], ["B", "4h", 0.2142, 0.8139, 0.5]]}}, "notes_on_the_results": {"notes": ["With a gap as narrow as this crystal's, r²SCAN can put the wrong valley lowest, as it does in Ge.", "The formation energy is relative to hcp Tb (with weak ferromagnetic 5d moments in r²SCAN; another order or stacking of that metal may lie slightly lower), bcc W and α-rhombohedral B.", "The relaxed crystal is itself among the listed phases, one from the Materials Project, and the Materials Project or the COD lists a sample in its space group.", "Formation energies here have false steps from one lanthanide to the next. The energy above the hull mostly cancels these steps. These calculations overstate the lanthanides' contraction. In our r²SCAN tests against measured cells, insulators' volumes were typically 2% too large with Pr or Nd and 1 to 2% too small with Dy to Tm, against 0.5% too large with Y, La or Lu.", "No moments survive from a start with parallel spins.", "The band gap is indirect, from the zone-boundary point k = (0.5, 0, 0) to a point near k = (0.38, 0, 0.11). At their nearest, the two edges' k-points lie 0.23 Å⁻¹ apart. The least direct gap lies at a point near k = (0.32, 0, 0). Here k is in the reciprocal axes of the conventional cell.", "In VASP's r²SCAN, the gap with spin–orbit coupling is 0.27 eV, against 0.25 eV without it."]}, "run_times": {"relaxation_and_ground_state": ["The learned potential PET-OMat, first guess at the structure, which DFT may not use (24 atoms): 9 s on 4 vCPUs (AMD EPYC).", "Our DFT code, r²SCAN single point (24 atoms, 32 k-points, spin-polarised): 21 s on 4 vCPUs (AMD EPYC).", "Our DFT code, r²SCAN single point, 2 runs (24 atoms): 6 s (162 k-points) and 8 s (192 k-points) on 16 vCPUs (AMD EPYC).", "Our DFT code, r²SCAN relaxation (24 atoms, 72 k-points, 5 steps): 10 s on 16 vCPUs (AMD EPYC).", "Our DFT code, r²SCAN single point with band energies, 4 runs (24 atoms, 135 k-points): from 6 s (bands at 14 k-points) to 11 s (bands at 128 k-points) on 16 vCPUs (AMD EPYC), summing to 31 s."]}}